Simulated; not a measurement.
{"formula": "KAmMo2O8", "space_group": "C2/c", "property": "magnetic ground state among collinear orders", "method": {"name": "r²SCAN", "program": "dft", "known_error": "On compounds of Ce, Yb and the actinides in our tests, it told rightly whether a magnet has a net moment or is an antiferromagnet in 29 of 41, and gave moments to 30 of 43 that have no magnetic order."}, "notes": ["The moments are spins alone, and a site's is that within a sphere whose radius is about 0.4 of its atom's shortest bond.", "The values with spin–orbit coupling rest on a further run, with no atom moved and the spins started along c. All the others leave it out.", "Nearly all the compounds of Am from which the hull is built are copies of like elements' compounds, so a missing competing phase is likelier than usual.", "A partly filled 5f shell has several states in r²SCAN, and a calculation can end in one that is up to 0.1 eV per atom above the lowest, with another gap and another ranking of the magnetic orders. In our tests against measurement, r²SCAN bound trivalent americium too weakly, by about 0.8 eV for each Am atom, and tetravalent by 0.4. So it can make americium divalent where it really isn't.", "The moments on americium are the spins alone, without the orbital moment. In trivalent americium, the usual kind, the orbital moment cancels the spin, so americium may really have no moment.", "r²SCAN puts the filled 5f levels of americium too high and the empty ones too low, so the real gap may be much wider than r²SCAN's, as it was by 1.5 to 2 eV in our tests of three dioxides.", "The ground state's band edges weren't searched for again with spin–orbit coupling, so its gap with that may be too wide. The ground state's two gaps alone don't show whether spin–orbit coupling has inverted the bands.", "With spin–orbit coupling a gap in r²SCAN is usually too narrow, unless the bands are inverted, so it needn't be nearer the real one than the gap without."], "caution": "Some of these results are doubtful; see the notes after them.", "structure": {"cell": {"a": 10.761, "b": 10.415, "c": 7.857, "beta": 131.37}, "sites": [["K", "4e", 0, 0.194, 0.25], ["Am", "4e", 0, 0.7715, 0.25], ["Mo", "8f", 0.1936, 0.4965, 0.2402], ["O", "8f", 0.0266, 0.3948, 0.972], ["O", "8f", 0.1279, 0.0707, 0.6946], ["O", "8f", 0.1895, 0.4167, 0.4314], ["O", "8f", 0.2338, 0.1558, 0.1321]], "relaxed_in": "r²SCAN", "starting_structure": "a guess, made by putting other elements into another crystal's structure, with its cell estimated from like compounds, by learned potentials and a fit to DFT's volumes"}, "values": {"magnetic_order": "antiferromagnetic", "kind_of_order_is_decided_in_this_method": true, "net_moment_μB_per_formula_unit": 0.0, "site_moments_μB": {"Am": [5.37, -5.37]}, "with_spin_orbit": {"sizes_of_spin_moments_μB": {"Am": 5.19}}, "without_it_on_the_same_k_points": {"sizes_of_spin_moments_μB": {"Am": 5.37}}, "list_of_orders": [{"order": "spins opposed in all of the Am–Am pairs at 4.08 Å, all at 6.17 Å and none at 7.49 Å", "energy_meV_per_magnetic_atom": -1.9}, {"order": "spins opposed in all of the Am–Am pairs at 4.08 Å, none at 6.17 Å and all at 7.49 Å", "energy_meV_per_magnetic_atom": -1.7}, {"order": "spins opposed in half of the Am–Am pairs at 4.08 Å, all at 6.17 Å and half at 7.49 Å", "energy_meV_per_magnetic_atom": -0.9}, {"order": "the ground state's order (spins opposed in all of the Am–Am pairs at 4.08 Å, half at 6.17 Å and half at 7.49 Å)", "energy_meV_per_magnetic_atom": -0.8}, {"order": "parallel spins", "energy_meV_per_magnetic_atom": 0}]}, "ground_state": {"method": "r²SCAN", "program": "dft", "energy_above_hull_meV_per_atom": 12}, "notes_on_the_results": {"notes": ["By their coarse meshes of k-points, the list's energies can be several meV off.", "The crystal lies 12 meV per atom above another structure of this formula, one built by analogy with a form of KSmMo₂O₈, in space group Pbcn.", "Spins are opposed in all of the Am–Am pairs at 4.08 Å. The spins form alternating (111) layers, 3.5 Å apart.", "This is the lowest state found from ten collinear starts. The list's distances and energies, per Am, are from rougher runs with fewer k-points, on the structure relaxed from parallel spins. With the two compared states relaxed and with the full k-points, this state lies 1.7 meV per Am below parallel spins. The order that is lowest in the list has no final run to set against this one, so the pattern of the opposed spins is in doubt. The list leaves out further states, from −0.7 up."]}}